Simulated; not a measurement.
{"formula": "Ca3Al2O6", "space_group": "I4/mmm", "property": "elastic stiffness", "method": {"name": "r²SCAN, from the stresses under strains of about 1% with the atoms relaxed, at 0 K", "program": "dft", "known_error": "In our tests of r²SCAN on semiconductors and insulators without moments, the bulk modulus was typically 6% from the measured one (167 crystals), and the shear modulus 4%, mostly too high (57)."}, "notes": ["The constants are the independent ones, in Voigt's notation, with x along a and y in the plane of a and b.", "The first three moduli are a polycrystal's, as Hill's means of Reuss's and Voigt's bounds, and they give the sound speeds and the Debye temperature. The hydrostatic bulk modulus is a single crystal's, in the limit of zero pressure. The minimum conductivity is Cahill's estimate of what vibrations alone would carry in the same solid fully disordered, at high temperature, and isn't the crystal's.", "An elastically stable crystal can still have unstable vibrations.", "The remaining notes are on the crystal's structure and ground state.", "The gap in r²SCAN is typically 20 to 30% too narrow, by our tests."], "caution": "Some of these results are doubtful; see the notes after them.", "values": {"bulk_modulus_GPa": 150, "shear_modulus_GPa": 79.2, "young_modulus_GPa": 202, "poisson_ratio": 0.28, "elastically_stable": true, "elastic_constants_GPa": {"C11": 230, "C12": 175, "C13": 66.1, "C33": 279, "C44": 80.2, "C66": 160}, "density_g_per_cm3": 3.56, "hydrostatic_bulk_modulus_GPa": 149, "bulk_modulus_bounds_GPa": [149, 150], "shear_modulus_bounds_GPa": [65.6, 92.8], "universal_anisotropy_index": 2.1, "bulk_over_shear_modulus": 1.89, "young_moduli_along_x_y_z_GPa": [95.7, 95.7, 257], "linear_compressibilities_along_x_y_z_per_TPa": [2.04, 2.04, 2.62], "longitudinal_sound_speed_km_per_s": 8.47, "transverse_sound_speed_km_per_s": 4.72, "mean_sound_speed_km_per_s": 5.25, "debye_temperature_K": 694, "minimum_lattice_thermal_conductivity_W_per_m_K": 2.0}, "measured": ["Measured on Ca3Al2O6 (Pa-3): Young's modulus 145 GPa.", "Measured on Ca3Al2O6 (cubic, Pa-3): density 3.04 g/cm³ (298 K).", "Measured on Ca3Al2O6 (Pa-3): density 3.04 g/cm³ (293 K).", "Measured on Ca3Al2O6 (Pa-3): density 3 g/cm³ (specific gravity)."], "structure": {"cell": {"a": 3.655, "c": 18.892}, "sites": [["Ca", "2a", 0, 0, 0], ["Ca", "4e", 0, 0, 0.1829], ["Al", "4e", 0, 0, 0.3975], ["O", "4e", 0, 0, 0.3031], ["O", "8g", 0, 0.5, 0.0832]], "relaxed_in": "r²SCAN", "starting_structure": "a calculated one from the Open Quantum Materials Database"}, "ground_state": {"method": "r²SCAN", "program": "dft", "energy_above_hull_meV_per_atom": 42, "magnetic_order": "none"}, "notes_on_the_results": {"notes": ["The crystal is so anisotropic that its polycrystal's shear modulus, and what follows from that, is only a rough guide."]}, "run_times": {"this_property": ["r²SCAN relaxation in a fixed cell for the elastic constants, 2 runs (11 atoms, 128 k-points): 7 s (4 steps) and 10 s (5 steps) on 16 vCPUs (AMD EPYC).", "r²SCAN relaxation in a fixed cell for the elastic constants, 3 runs (11 atoms, 128 k-points): from 8 s (2 steps) to 21 s (5 steps) on 4 vCPUs (AMD EPYC), summing to 46 s.", "Together these used 7.6 vCPU-minutes."]}}